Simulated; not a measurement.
{"formula": "RbTiSe3", "space_group": "P-1", "property": "relaxed structure and formation energy", "method": {"name": "r²SCAN+rVV10", "program": "dft"}, "notes": ["A learned potential took the relaxation's first steps, and DFT finished it. No distortion of lower symmetry was looked for, except any that an order of spins or orbitals brings, so the crystal may be unstable against one.", "The hull is built from a list of measured and predicted phases of these elements, in the same method. Most of those were relaxed by a learned potential and then loosely by DFT, which in a few left the potential's cell as it was.", "In our tests the cohesive energies of 22 transition metals missed by 0.4 eV per atom on average, and a compound carries its elements' errors in proportion.", "A label such as Se1 counts that element's sites, in the structure's order.", "The formation energy is relative to bcc Rb, ω-Ti (lower in r²SCAN+rVV10 than its usual form) and trigonal Se.", "Our list of phases has no other structure of this formula, so none was compared."], "caution": "Some of these results are doubtful; see the notes after them.", "values": {"formation_energy_eV_per_atom": -1.273, "energy_above_hull_meV_per_atom": 12, "cohesive_energy_eV_per_atom": 4.04, "band_gap_eV": 0.82, "gap_is_direct": false, "least_direct_gap_eV": 0.88, "density_g_per_cm3": 4.22, "volume_Å3_per_atom": 29.15, "magnetic_order": "none", "dimensions_of_bonding": 3, "is_polar": false, "nearest_neighbours_Å": {"Ti–Se": 2.39, "Se–Se": 2.43, "Rb–Se": 3.46}, "neighbours": {"Rb": "8 Se at 3.46 to 3.69 Å [1 more Se at 4.40 Å]", "Ti": "5 Se at 2.39 to 2.57 Å", "Se1": "1 Se at 2.43 Å, 1 Ti at 2.53 Å (Se–Se–Ti 111°) and 3 Rb (1 at 3.51, 1 at 3.52 and 1 at 3.56 Å)", "Se2": "2 Ti at 2.46 and 2.47 Å (89° apart) and 3 Rb (1 at 3.46, 1 at 3.50 and 1 at 3.69 Å)", "Se3": "2 Ti at 2.39 and 2.57 Å (86° apart) and 2 Rb at 3.48 and 3.61 Å"}, "shortest_distances_of_other_pairs_Å": {"Ti–Ti": 3.38}, "lowest_mixture_of_other_formulas": [{"formula": "Rb2TiSe3", "space_group": "C2/c", "share_of_atoms": 0.4, "formation_energy_eV_per_atom": -1.464, "structure_is_from": "Alexandria"}, {"formula": "Rb4Ti3Se14", "space_group": "C2/c", "share_of_atoms": 0.35, "formation_energy_eV_per_atom": -1.066, "structure_is_by_analogy": true}, {"formula": "TiSe2", "space_group": "P-3m1", "share_of_atoms": 0.25, "formation_energy_eV_per_atom": -1.304, "structure_is_from": "the Materials Project"}], "energy_above_that_mixture_meV_per_atom": 12}, "structure": {"cell": {"a": 6.517, "b": 6.661, "c": 8.076, "alpha": 93.68, "beta": 113.93, "gamma": 110.39}, "sites": [["Rb", "2i", 0.2277, 0.1776, 0.3735], ["Ti", "2i", 0.2216, 0.5086, 0.9318], ["Se", "2i", 0.199, 0.6118, 0.6313], ["Se", "2i", 0.2306, 0.6842, 0.2133], ["Se", "2i", 0.3398, 0.2058, 0.9713]], "relaxed_in": "r²SCAN+rVV10", "before_relaxation": {"source": "a guess, made by putting other elements into another crystal's structure, and relaxing or resizing it with learned potentials", "space_group": "P-1", "cell": {"a": 6.546, "b": 7.549, "c": 7.897, "alpha": 104.81, "beta": 111.69, "gamma": 106.32}, "sites": [["Rb", "2i", 0.2316, 0.1854, 0.3438], ["Ti", "2i", 0.2187, 0.5019, 0.9299], ["Se", "2i", 0.1968, 0.5995, 0.6471], ["Se", "2i", 0.2231, 0.6943, 0.235], ["Se", "2i", 0.3415, 0.2309, 0.934]]}}, "notes_on_the_results": {"notes": ["Through its 5 Se, Ti shares edges with 2 Ti. That count leaves out Rb.", "No lower state came from starting with parallel or opposed spins.", "The band gap is indirect, from the zone-boundary point k = (0.5, −0.5, 0) to the zone-boundary point k = (0.5, 0, −0.5). The least direct gap lies at the zone-boundary point k = (0.5, −0.5, 0). Here k is in the reciprocal axes of the conventional cell.", "At its size, the gap in r²SCAN+rVV10 is typically 20 to 40% too narrow, by our tests, and can be under half the real one."], "on_the_method": {"known_error": "On compounds with a large volume per atom in our tests, it missed measured formation enthalpies by 0.06 eV per atom and volumes by 1.7% on average. Its competing phases and elements may have used any of our builds. Put on one zero, their energies agreed within 0.13 meV per atom in nine of ten, but about one magnetic run in fifty ended in another state."}}, "run_times": {"relaxation_and_ground_state": ["The learned potential PET-MAD, first guess at the structure, which DFT may not use (10 atoms): 11 s on 4 vCPUs (AMD EPYC).", "r²SCAN+rVV10 single point, 4 runs (10 atoms): from 10 s (36 k-points, spin-polarised) to 17 s (192 k-points) on 16 vCPUs (Intel Xeon), summing to 52 s.", "r²SCAN+rVV10 single point (10 atoms, 48 k-points, light settings): 9 s on 4 vCPUs (AMD EPYC).", "r²SCAN+rVV10 relaxation, 2 runs (10 atoms): 12 s (80 k-points, 2 steps) and 29 s (64 k-points, 10 steps) on 16 vCPUs (Intel Xeon).", "r²SCAN+rVV10 single point with band energies, 3 runs (10 atoms, 80 k-points): from 14 s (bands at 45 k-points) to 37 s (bands at 278 k-points) on 16 vCPUs (Intel Xeon), summing to 69 s.", "Together these used 45 vCPU-minutes."]}}